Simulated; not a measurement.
{"material": "amorphous La₇₆Zr₂₄ oxide", "family": "amorphous high-κ oxides", "design": {"base": "La", "second": "Zr", "second_percent": 24, "third": null, "third_percent": 0, "fourth": null, "fourth_percent": 0, "nitrogen": 0}, "nominal_atomic_percent": {"La": 29.01, "O": 61.83, "Zr": 9.16}, "method": "One cell of this glass, which learned potentials quenched from the melt and DFT then relaxed. One cell's values scatter about the glass's. Springs kept the hot anions from pairing. So fast a quench leaves more disorder than a real glass has, and the composition may really crystallise or unmix. VASP then calculated the cells in r²SCAN+rVV10 at one k-point, without spin. A cell counts as relaxed if no force is over 0.15 eV/Å. A learned potential proposes how the ions follow a strain or a field, and directions in which it slides are pinned. That can leave one cell's modulus a fifth too high. The moduli are Voigt's averages, an upper bound. Neighbours are counted within 1.32 times the cation's usual distance to its three nearest anions, and their means are over the cations. The mean bond length averages each kind of bond's median. The formation energy is from the elements' crystals and molecules, whose runs had their own cutoff and k-meshes, with no correction. The electrons' responses are plain r²SCAN's. The spectrum is of independent electrons on a finer mesh, with the empty bands raised by HSE06's shift. Tauc's line is fitted where α is 30,000 to 200,000 per cm, and no gap is given where it ends well below the cells' lowest transitions. The index is at 633 nm, from ε∞ in a finite field, with that spectrum's dispersion.", "check_against_measurements": {"summary": "Against measurements on dense films and bulk glasses of oxides and oxynitrides, this method's mean error, and its root-mean-square error in a change, were: density 1% low and 5% (45 cases); Young's modulus 18% low and 21% (29 cases); index 1% high and 3% (34 cases); dielectric constant κ 3% low and 37% (76 cases); Tauc gap 13% low and 23% (31 cases, and 1 with no value). Over amorphous materials of all sorts, they were 1% high and 2% for 50 bond lengths, and 1% high and 13% for 53 coordination numbers. No formation energy or thermal conductivity was compared.", "properties": {"density": {"bar": "met", "least_change_taken_as_resolved": "12%"}, "Young's modulus": {"bar": "missed, with an error in a change of 21% (23% among films), against a bar of 11% and 64% for predicting no change", "least_change_taken_as_resolved": "26%"}, "refractive index": {"bar": "missed, with an error in a change of 4.1% among films, against a bar of 3.5% and 19% for predicting no change", "least_change_taken_as_resolved": "7%"}, "dielectric constant κ": {"bar": "missed, with an error in a change of 37% (45% among films), against a bar of 15% and 90% for predicting no change", "least_change_taken_as_resolved": "57%"}, "Tauc gap": {"bar": "missed, with an error in a change of 23%, against a bar of 9% and 39% for predicting no change", "least_change_taken_as_resolved": "26%"}, "mean bond length": {"bar": "missed, with an error in a change of 2.7% among films, against a bar of 2% and 22% for predicting no change", "least_change_taken_as_resolved": "4%"}, "mean coordination number": {"bar": "missed, with an error in a change of 13% (15% among films), against a bar of 10% and 69% for predicting no change", "least_change_taken_as_resolved": "17%"}}}, "known_limit": "In the comparison with measurements, five of nine films with much La or Zr had a calculated κ of 1.6 to 1.8 times the measured one, though two of LaLuO₃ had a third too little. So a rise in κ that comes from adding either may not be real.", "atoms_in_the_cell": {"La": 30, "O": 63, "Zr": 9}, "density_g_per_cm3": 5.984, "youngs_modulus_gpa": 86.377, "mean_coordination": 6.41, "mean_bond_length_angstrom": 2.387, "formation_energy_ev_per_atom": -3.689, "bulk_modulus_gpa": 86.752, "shear_modulus_gpa": 32.374, "failures": [], "structure_from_the_learned_potential": {"cubic_cell_side_angstrom": 11.897, "positions_angstrom": {"La": [[2.571, 5.388, 9.735], [3.525, 3.246, 1.981], [6.052, 5.232, 10.844], [8.177, 10.983, 0.304], [4.188, 3.318, 7.3], [5.109, 1.802, 10.759], [4.995, 10.955, 8.314], [2.5, 11.051, 11.802], [7.514, 7.543, 1.425], [1.925, 0.59, 4.728], [5.913, 1.779, 4.458], [9.515, 3.496, 4.557], [4.099, 9.936, 5.02], [10.07, 5.533, 10.627], [9.061, 11.813, 3.502], [0.528, 8.37, 9.878], [1.478, 4.239, 4.889], [8.862, 9.11, 9.137], [0.422, 5.455, 1.616], [10.913, 9.06, 1.263], [11.456, 11.778, 10.137], [6.195, 5.254, 4.838], [3.33, 7.568, 2.033], [11.409, 2.945, 7.989], [5.194, 11.209, 2.032], [7.774, 3.067, 1.317], [7.937, 8.791, 4.833], [11.595, 1.716, 2.109], [10.503, 6.341, 6.828], [11.247, 10.66, 6.389]], "O": [[5.97, 0.114, 6.274], [1.91, 11.189, 9.539], [4.353, 3.624, 4.486], [8.877, 9.296, 2.63], [0.303, 4.646, 9.769], [8.463, 5.165, 6.005], [6.439, 3.3, 6.604], [4.36, 3.951, 9.621], [2.068, 4.1, 0.105], [11.473, 4.24, 3.359], [10.451, 2.098, 10.144], [11.084, 9.881, 8.632], [4.072, 1.264, 8.659], [1.269, 10.017, 5.058], [6.191, 10.005, 4.059], [1.722, 2.367, 3.226], [0.721, 7.799, 2.604], [7.35, 3.299, 9.738], [3.031, 11.406, 6.737], [8.234, 1.479, 5.101], [6.96, 7.052, 3.621], [4.924, 6.103, 6.748], [2.059, 2.234, 6.429], [4.575, 10.74, 10.713], [9.136, 11.429, 10.107], [10.406, 7.287, 9.027], [3.048, 8.585, 11.709], [7.435, 1.28, 11.553], [8.88, 10.84, 6.243], [7.078, 5.823, 8.725], [4.094, 0.363, 3.878], [5.309, 7.037, 0.58], [4.465, 8.674, 7.125], [7.668, 8.097, 7.134], [11.102, 3.78, 0.439], [2.49, 5.33, 2.707], [8.914, 2.129, 7.757], [3.001, 7.771, 4.764], [0.978, 6.584, 5.85], [0.806, 1.137, 0.053], [9.746, 4.666, 8.426], [0.332, 10.004, 11.558], [11.573, 7.023, 11.781], [2.119, 7.428, 8.472], [2.593, 5.001, 7.333], [10.798, 8.372, 5.342], [6.348, 9.035, 9.409], [11.317, 0.423, 4.265], [11.306, 4.185, 6.082], [7.28, 3.73, 3.477], [9.465, 2.143, 2.621], [8.096, 5.435, 0.271], [4.753, 6.981, 9.767], [7.002, 0.434, 8.77], [9.05, 8.806, 11.55], [7.017, 0.702, 2.472], [6.3, 9.487, 0.634], [3.904, 1.031, 0.712], [0.05, 0.562, 7.696], [10.192, 11.478, 1.356], [3.48, 9.722, 2.566], [5.51, 3.49, 0.548], [1.455, 2.271, 9.355]], "Zr": [[0.626, 2.996, 11.09], [7.868, 4.155, 7.844], [5.952, 7.447, 8.034], [0.825, 8.156, 4.563], [7.817, 0.549, 6.836], [8.468, 1.549, 9.795], [2.129, 0.724, 8.116], [2.992, 6.952, 6.735], [4.993, 8.673, 11.073]]}}, "structure_relaxed_by_dft": {"cubic_cell_side_angstrom": 11.85, "positions_angstrom": {"La": [[2.58, 5.384, 9.705], [3.491, 3.178, 1.987], [6.032, 5.181, 10.816], [8.128, 10.859, 0.228], [4.167, 3.291, 7.271], [5.059, 1.781, 10.723], [4.986, 10.895, 8.308], [2.488, 10.949, 11.751], [7.475, 7.464, 1.44], [1.859, 0.651, 4.702], [5.867, 1.797, 4.45], [9.5, 3.568, 4.502], [4.141, 9.977, 4.985], [10.01, 5.491, 10.576], [8.912, 11.758, 3.509], [0.522, 8.33, 9.815], [1.49, 4.322, 4.901], [8.849, 9.046, 9.062], [0.461, 5.437, 1.621], [10.869, 8.954, 1.261], [11.432, 11.72, 10.041], [6.129, 5.249, 4.815], [3.422, 7.529, 2.12], [11.375, 2.897, 7.959], [5.18, 11.215, 1.97], [7.746, 3.032, 1.309], [7.894, 8.746, 4.815], [11.49, 1.493, 2.017], [10.47, 6.316, 6.771], [11.17, 10.606, 6.291]], "O": [[5.904, 0.127, 6.253], [1.933, 11.061, 9.465], [4.291, 3.619, 4.548], [8.864, 9.116, 2.642], [0.32, 4.583, 9.763], [8.4, 5.171, 5.985], [6.42, 3.26, 6.612], [4.337, 3.926, 9.592], [2.12, 4.037, 0.094], [11.298, 4.786, 3.492], [10.39, 2.083, 10.152], [11.05, 9.821, 8.545], [4.039, 1.241, 8.632], [1.272, 10.007, 4.984], [6.283, 10.167, 4.025], [1.528, 2.462, 3.203], [0.8, 7.816, 2.558], [7.35, 3.299, 9.738], [3.035, 11.368, 6.649], [8.197, 1.506, 5.086], [6.686, 7.122, 3.611], [4.939, 6.083, 6.746], [2.046, 2.231, 6.422], [4.594, 10.697, 10.718], [9.108, 11.357, 10.027], [10.386, 7.227, 8.965], [3.049, 8.516, 11.689], [7.374, 1.221, 11.505], [8.8, 10.804, 6.161], [7.125, 5.821, 8.746], [4.013, 0.479, 3.787], [5.309, 6.961, 0.554], [4.524, 8.672, 7.079], [7.686, 8.054, 7.103], [11.11, 3.675, 0.523], [2.561, 5.333, 2.712], [8.878, 2.111, 7.744], [3.023, 7.773, 4.746], [1.008, 6.613, 5.886], [0.815, 1.054, 0.027], [9.735, 4.632, 8.372], [0.298, 9.953, 11.505], [11.511, 6.961, 11.744], [2.167, 7.452, 8.462], [2.602, 5.011, 7.31], [10.762, 8.352, 5.289], [6.348, 8.995, 9.393], [11.233, 0.33, 4.213], [11.292, 4.123, 6.068], [7.232, 3.763, 3.45], [9.454, 2.154, 2.626], [8.082, 5.388, 0.281], [4.738, 6.94, 9.715], [6.96, 0.408, 8.739], [8.998, 8.698, 11.48], [6.955, 0.807, 2.456], [6.265, 9.408, 0.663], [3.834, 1.029, 0.704], [0.069, 0.53, 7.583], [10.087, 11.385, 1.363], [3.528, 9.735, 2.57], [5.465, 3.456, 0.584], [1.396, 2.147, 9.338]], "Zr": [[0.649, 2.964, 11.072], [7.849, 4.141, 7.823], [5.97, 7.412, 8.019], [0.844, 8.138, 4.53], [7.758, 0.558, 6.807], [8.433, 1.526, 9.767], [2.128, 0.671, 8.063], [3.021, 6.979, 6.726], [4.975, 8.601, 11.043]]}}, "run_times": ["melt and quench on the learned potential PET-MAD-S 1.6 (with VASP's single points, to correct its pressure), 6 runs (97 to 102 atoms): 4,184 to 13,406 s each on 4 vCPUs (AMD EPYC, Intel Xeon).", "r²SCAN+rVV10 relaxation in VASP, 6 runs (97 to 102 atoms): 330 to 1,332 s each on 16 vCPUs (AMD EPYC, Intel Xeon).", "r²SCAN response to a field in VASP, 4 runs (97 to 102 atoms): 2,437 to 3,925 s each on 16 vCPUs (AMD EPYC, Intel Xeon).", "r²SCAN+rVV10 force constants in VASP, 4 runs (97 to 102 atoms): 724 to 4,516 s each on 16 vCPUs (AMD EPYC).", "r²SCAN+rVV10 elastic constants in VASP, 6 runs (97 to 102 atoms): 1,699 to 5,155 s each on 16 vCPUs (AMD EPYC).", "HSE06 levels in VASP, 4 runs (97 to 102 atoms): 202 to 811 s each on 16 vCPUs (AMD EPYC).", "r²SCAN optical spectrum in VASP, 4 runs (97 to 102 atoms): 666 to 2,130 s each on 16 vCPUs (AMD EPYC, Intel Xeon)."]}